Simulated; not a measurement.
{"formula": "Mn3FeGe2", "space_group": "Ibam", "property": "Bader charges", "method": {"name": "r²SCAN, with Bader's analysis of the density", "program": "our DFT code", "known_error": "In our tests on over 100 crystals, our DFT code's and VASP's mean charges of an element differed by 0.01 e in the median, and by about 0.3 e at most, in perchlorates, where our DFT code's match a calculation with all the electrons."}, "notes": ["Sites are numbered by element in the order of the structure's list, and are given only where an element's atoms differ by 0.05 e or more.", "A Bader charge is not an oxidation state: in a salt it's usually smaller, and in an alloy it also counts how the atoms share the space.", "Our own script averages the atoms' charges, and gives any maximum of the density on a bond between two like atoms of a non-metal or metalloid to those atoms.", "Electrons between the atoms, as in an electride, count as an atom's unless the density has a maximum there.", "The remaining notes are on the crystal's structure and ground state.", "r²SCAN puts the magnetic metals Cr, Fe and Co too low in energy beside many of their compounds, so one that has been made can seem unstable, most of all where that element is among its competing phases.", "r²SCAN can give a metal moments that are too large, or that the real one lacks, and can choose the wrong order.", "r²SCAN's large moments on Mn made several metals' volumes over 5% too large in our tests."], "caution": "The crystal's structure or ground state is in some doubt; see the notes after the results.", "values": {"mean_charges_e": {"Mn": 0.57, "Fe": 0.09, "Ge": -0.9}, "charges_of_unlike_sites_e": {"Mn1": 0.34, "Mn2": 0.69}, "mean_basin_volumes_Å3": {"Mn": 12.4, "Fe": 12.3, "Ge": 19.0}}, "structure": {"cell": {"a": 5.229, "b": 12.783, "c": 5.231}, "sites": [["Mn", "4a", 0, 0, 0.25], ["Mn", "8j", 0.2475, 0.3296, 0], ["Fe", "4b", 0.5, 0, 0.25], ["Ge", "8j", 0.2483, 0.1327, 0]], "relaxed_in": "r²SCAN", "starting_structure": "a calculated one from the Alexandria database"}, "ground_state": {"method": "r²SCAN", "program": "our DFT code", "energy_above_hull_meV_per_atom": 8, "magnetic_order": "antiferromagnetic"}, "notes_on_the_results": {"notes": ["The remaining notes are on the crystal's structure and ground state.", "Against the structure on which the magnetic orders were first compared, the lowest one's relaxation strains the crystal by up to 3.3% and shifts atoms by up to 0.06 Å."]}, "run_times": {"this_property": ["Our DFT code, r²SCAN single point with Bader charges (24 atoms, 256 k-points, spin-polarised): 72 s on 16 vCPUs (AMD EPYC)."]}}